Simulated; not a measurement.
{"formula": "GaTaVO6", "space_group": "P4_2nm", "property": "altermagnetism and spin splitting", "method": {"name": "r²SCAN+U (U = 1 eV on V)", "program": "dft", "known_error": "Its classing of a given order agreed with a second analysis for all 137 antiferromagnets in our tests, and r²SCAN overstated the largest splitting by 40% in the one metal that we set against photoemission (Yang et al., arXiv:2405.12575)."}, "notes": ["These values belong to the calculated collinear order, which may well not be the real one, and another order would have others.", "A mean splitting is over a k-mesh with points where symmetry allows no splitting, which in our tests made it typically 5% too low, and can hide most of a small one.", "The remaining notes are on the crystal's structure and ground state.", "r²SCAN+U can choose the wrong magnetic order, or give one to a crystal that really has none.", "A U can give moments to a compound with one d electron that really has none, as it does the metal SrVO₃, and VO₂, whose ions really pair."], "caution": "Some of these results are doubtful; see the notes after them.", "structure": {"cell": {"a": 4.572, "c": 9.018}, "sites": [["Ga", "2a", 0, 0, 0], ["Ta", "2a", 0, 0, 0.3376], ["V", "2a", 0, 0, 0.6691], ["O", "4c", 0.1942, 0.1942, 0.8315], ["O", "4c", 0.1977, 0.1977, 0.5008], ["O", "4c", 0.2057, 0.2057, 0.1681]], "relaxed_in": "r²SCAN+U (U = 1 eV on V)", "starting_structure": "a calculated one from the Alexandria database"}, "values": {"is_altermagnet": true, "largest_spin_moment_within_a_sphere_μB": 0.82, "wave_type": "d", "mean_splitting_in_the_top_1_eV_of_filled_states_eV": 0.02, "mean_splitting_in_the_bottom_1_eV_of_empty_states_eV": 0.048, "largest_splitting_in_those_filled_states_eV": 0.086, "is_clearly_below_other_sorts_of_order": false, "best_other_order_less_best_altermagnet_meV_per_magnetic_atom": -0.1}, "ground_state": {"method": "r²SCAN+U", "program": "dft", "energy_above_hull_meV_per_atom": 23, "magnetic_order": "antiferromagnetic"}, "notes_on_the_results": {"notes": ["In the calculated order, spins are parallel out to 4.57 Å, and opposed in all of the V–V pairs at 5.55 Å and in none at 6.47 Å. The real crystal's pattern can be another.", "It is an altermagnet, of d-wave type. No translation or inversion takes one spin's atoms to the other's, but a fourfold screw rotation does. So the two spins' bands are split, with a sign that changes across two surfaces through Γ. Of the orders that were searched, the best that isn't an altermagnet lies within 0.5 meV per V of it, which is too close to rank. That compares the best order of each sort on the structure and k-points of the search's rougher runs, and so leaves out what each gains by relaxing. An order that alternates from cell to cell is no altermagnet. For each of the 5 distinct ways to double the cell, the one that is most like this order was also run, with no atom moved from this order's own relaxed structure. The lowest of those, which alternates across the (111) planes, lies within 0.5 meV per V of it, which is too close to rank. The energy that is given for the best other order counts the lowest of the doubled cells too.", "The splittings leave out spin–orbit coupling, and are between each band and the same band of the other spin at its k-point. The largest splitting found in the top 1 eV of the filled states is 0.086 eV, between −0.12 and −0.04 eV from the valence top, at a point near k = (0.21, 0.21, 0.5). Bands are paired in order of energy, which understates a splitting where they cross. Here k is in the reciprocal axes of the conventional cell."]}, "run_times": {"this_property": ["r²SCAN+U single point (18 atoms, 128 k-points, spin-polarised): 43 s on 4 vCPUs (AMD EPYC).", "r²SCAN+U single point, 5 runs (36 atoms, 64 k-points, spin-polarised): 21 to 38 s each on 16 vCPUs (AMD EPYC), summing to 2.6 min.", "Together these used 45 vCPU-minutes."]}}